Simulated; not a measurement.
{"formula": "Sn4SiSe6", "space_group": "Cc", "property": "band gap", "method": {"name": "HSE06, without phonons or spin–orbit coupling, but for the values that name the coupling", "program": "dft", "known_error": "In our tests on 150 semiconductors to which it gave 1 to 4 eV, HSE06 missed the measured gap by 0.3 eV on average, and was up to about 1 eV too narrow in ionic ones."}, "notes": ["HSE06's band edges were sought on its k-mesh, at points where the ground state's bands lie at or near their edges, and where its own levels pointed to a narrower gap. So a place that symmetry doesn't fix is usually taken from those bands, and is only rough.", "The change that spin–orbit coupling makes to the gap is from HSE06 made self-consistent with it.", "In our tests on 16 gaps under 4 eV, HSE06 with the coupling was 0.2 eV narrower than measured on average, and it can be 1 eV narrower in an ionic crystal.", "Coordinates of k are in the reciprocal axes of the conventional cell."], "caution": "The crystal's structure or ground state is in some doubt; see the notes after the results.", "structure": {"cell": {"a": 17.306, "b": 6.933, "c": 13.136, "beta": 122.57}, "sites": [["Sn", "4a", 0, 0.0895, 0], ["Sn", "4a", 0.0005, 0.3609, 0.2702], ["Sn", "4a", 0.1733, 0.1619, 0.7965], ["Sn", "4a", 0.3161, 0.2933, 0.2008], ["Si", "4a", 0.2511, 0.2337, 0.5811], ["Se", "4a", 0.0178, 0.2447, 0.8202], ["Se", "4a", 0.0963, 0.2483, 0.5146], ["Se", "4a", 0.1432, 0.2159, 0.2097], ["Se", "4a", 0.2828, 0.4908, 0.5081], ["Se", "4a", 0.3008, 0.0278, 0.0285], ["Se", "4a", 0.3394, 0.2318, 0.7869]], "relaxed_in": "r²SCAN+rVV10", "starting_structure": "a calculated one from the Alexandria database"}, "values": {"band_gap_eV": 1.53, "gap_type": "indirect", "valence_top_at": "near k = (0.6, 0.03, −0.47)", "conduction_bottom_at": "near k = (0, 0.53, 0)", "least_direct_gap_eV": 1.6, "least_direct_gap_at": "near k = (0.5, 0, −0.33)", "band_gap_with_spin_orbit_eV": 1.42, "gap_type_with_spin_orbit": "indirect, but nearly direct", "least_direct_gap_with_spin_orbit_eV": 1.44}, "ground_state": {"method": "r²SCAN+rVV10", "program": "dft", "energy_above_hull_meV_per_atom": 105, "band_gap_eV": 1.25, "band_gap_with_spin_orbit_eV": 1.15, "magnetic_order": "none"}, "notes_on_the_results": {"notes": ["The remaining notes are on the crystal's structure and ground state.", "The crystal's relaxation moved far from the starting structure."]}, "run_times": {"this_property": ["HSE06 single point with band energies, 2 runs (22 atoms): 54 s (12 k-points, bands at 3 k-points) and 1.7 min (24 k-points, bands at 7 k-points) on 32 vCPUs (Intel Xeon).", "HSE06+SOC single point with band energies (22 atoms, 12 k-points, bands at 3 k-points): 10 min on 32 vCPUs (Intel Xeon).", "Together these used 6.9 vCPU-hours."]}}